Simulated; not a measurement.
{"material": "amorphous SiO₂/largely crystalline HfO₂ with an oxide layer of 75% Sc and 25% Nb", "family": "dipole layers between amorphous silica and largely crystalline hafnia", "design": {"dopant": "Sc", "codopant": "Nb", "share": 25}, "added_cations_1e14_per_cm2": {"Nb": 1.81, "Sc": 5.44}, "method": "Learned potentials made this structure. NEP89 quenched the two films, and PET-MAD relaxed them, and then, with every mass set to 25 u, melted the middle of the stack at 5000 K, held it at 3200 K for 4.5 ps, cooled it to 1400 K in 9 ps and then to 100 K, and relaxed it. r²SCAN at 500 eV (PAW, Γ point, dipole correction) then relaxed it for up to 12 steps, towards 0.12 eV/Å. Atoms tagged 0 stayed where the potentials put them, and those tagged 2 moved as one body. The undoped stacks' and crystalline oxides' values were calculated beforehand in the DFT code, with the same PAW files. A threshold shift is the vacuum step of a blank, which is the same stack with a layer of HfO₂, less this stack's.", "check_against_measurements": "This method missed its check: for six elements, differences between mean shifts were 0.32 V off, where 0.25 was allowed and predicting no change gives 0.44. That supports a large change's direction, and not its size. The other quantities are unchecked. No measured shift was compared for Nb. Measured with Sc alone, in other stacks: −0.05 V for a whole film of its oxide, with fixed charge taken out (Adachi et al., ECS Transactions 11(4), 157, 2007).", "limits": "There is no silicon channel, gate metal or fixed charge, and the layer was put at the interface by hand. The potentials have no explicit long-range electrostatics. PET-MAD's energies favour large dipoles more than r²SCAN's do, so it probably exaggerates differences between layers. The slab's free faces can set its gap. The melt's height is fixed by an assumed volume for each oxide, which the added thickness mostly repeats.", "note": "This is one small glass. Its step scatters from glass to glass by 0.6 to 1.2 V, depending on the layer, so only the mean of many is a prediction. A state's shares are as the DFT code divides it among the atoms, and another division would give other shares.", "zero_of_the_shifts": "The blank only adds HfO₂ to HfO₂, which should shift nothing, yet its vacuum step lies 0.26 ± 0.05 V from that of the stack with no layer, for an unknown cause. So the zero of these shifts is unsure by about that much, and those from the blank were mostly more negative than the measured ones. This layer's mean shift is negative from the blank and positive from the stack with no layer, so the calculation doesn't show which way it moves a threshold.", "threshold_shift_of_all_cells_V": {"mean": -0.209, "standard_error": 0.058, "cells": 128, "mean_from_the_stack_with_no_layer": 0.055}, "r2SCAN": {"vacuum_step_hafnia_less_silica_eV": -1.508, "slab_gap_eV": 3.205, "highest_filled_state_shares": {"Si": 0.01, "O": 0.94, "Hf": 0.02, "Sc": 0.02, "Nb": 0.0}, "lowest_empty_state_shares": {"Si": 0.0, "O": 0.31, "Hf": 0.05, "Sc": 0.0, "Nb": 0.63}, "threshold_shift_V": 0.09, "largest_force_left_eV_per_angstrom": 0.117, "dopants": {"Nb": {"effective_coordination_number": 5.67, "oxygen_bond_angstrom": 1.996, "share_of_its_oxygens_on_Si": 0.08, "share_of_its_oxygens_on_Hf": 0.85}, "Sc": {"effective_coordination_number": 4.73, "oxygen_bond_angstrom": 2.088, "share_of_its_oxygens_on_Si": 0.23, "share_of_its_oxygens_on_Hf": 0.68}}, "Si_O_Si_bridges": 42, "oxygens_on_one_Si": 12, "O_O_bonds": 0}, "structure_from_the_learned_potentials": {"cell_angstrom": [10.5, 10.5, 29.0], "elements": "Si O O Si Si Si Si O O Si Si O Si O O O O O O Si O O Si O O O O Si O Si O Si O O O O O O Si O O O Si O Si O Si Si O Si O Si Si O O Si O O O O O O O Si O Si O O O O O O O O O Hf Hf Hf O O O Hf O Hf O Hf O Hf Hf Hf O O O Hf O O Hf Hf O O Hf Hf O O O Hf O O Hf O O Hf O O O O O Hf Hf O O Hf O O Hf O O Hf Hf O O O O O O O O O O O Hf O O O O Sc Nb Sc O O Sc O O O O Sc O Sc Sc O Nb O O O O O", "tags": "0001100000110101011101100110010111110111010011111000110111100100101010101212122222122221221121121121212111221112112121221122122221112112112111221111111111111111111111", "positions_angstrom": [[0.76, 0.581, 5.948], [4.452, 4.374, 8.114], [8.65, 3.185, 6.837], [4.476, 3.369, 12.027], [9.909, 4.496, 10.638], [4.683, 7.5, 6.647], [5.706, 1.906, 6.04], [0.191, 9.733, 6.654], [2.17, 0.05, 5.295], [8.631, 1.666, 6.248], [6.158, 6.966, 10.627], [4.582, 6.965, 10.282], [9.533, 9.768, 7.797], [0.171, 6.37, 14.577], [4.379, 6.017, 6.034], [0.451, 3.496, 11.354], [1.183, 1.844, 6.873], [1.786, 0.254, 10.986], [8.464, 4.19, 11.362], [8.291, 0.454, 12.283], [5.341, 3.475, 5.776], [5.649, 10.039, 9.274], [7.534, 3.366, 12.409], [3.704, 10.429, 7.55], [3.813, 7.754, 8.003], [4.403, 10.171, 11.567], [10.465, 6.072, 10.861], [9.352, 4.511, 7.441], [2.787, 3.875, 6.137], [1.66, 5.872, 14.079], [4.206, 8.718, 5.657], [0.814, 5.214, 18.868], [10.324, 9.823, 9.255], [9.05, 2.298, 18.018], [7.551, 10.166, 18.077], [7.023, 0.405, 11.279], [7.197, 1.58, 5.497], [6.449, 8.44, 11.243], [3.256, 4.291, 9.223], [6.325, 5.945, 11.835], [8.646, 0.603, 7.49], [3.856, 4.068, 10.699], [1.56, 3.396, 7.084], [2.054, 3.38, 8.63], [3.272, 7.139, 9.392], [2.875, 6.113, 15.144], [1.033, 7.206, 11.336], [3.306, 0.806, 11.139], [2.08, 7.866, 10.235], [7.62, 7.162, 7.796], [9.89, 1.242, 5.254], [4.726, 0.668, 8.58], [5.866, 9.879, 10.877], [3.446, 2.055, 12.198], [8.622, 8.436, 7.793], [0.312, 10.035, 10.795], [7.101, 6.779, 9.305], [3.854, 1.404, 9.72], [6.047, 3.015, 11.795], [9.582, 4.357, 9.037], [0.354, 4.46, 6.805], [0.256, 8.633, 11.718], [4.675, 0.869, 5.32], [4.265, 4.461, 6.489], [9.721, 0.499, 11.49], [3.661, 10.243, 5.925], [2.539, 5.731, 9.167], [8.454, 5.859, 7.212], [1.85, 6.686, 12.648], [5.608, 1.663, 7.657], [8.196, 1.957, 12.885], [6.298, 7.531, 6.909], [5.268, 7.634, 14.309], [6.568, 1.616, 23.743], [10.19, 10.314, 18.139], [5.13, 1.615, 22.218], [8.865, 10.293, 19.676], [10.386, 5.11, 22.213], [6.243, 10.364, 21.931], [9.013, 5.109, 23.682], [3.717, 6.87, 21.738], [10.38, 1.615, 22.214], [5.386, 5.316, 15.88], [5.128, 8.616, 22.223], [3.715, 10.368, 21.735], [7.716, 10.364, 23.315], [8.975, 3.355, 21.73], [3.376, 0.144, 19.536], [7.718, 6.863, 23.316], [7.719, 3.36, 23.313], [10.093, 1.604, 20.14], [7.633, 8.566, 19.955], [3.757, 8.62, 23.695], [1.845, 0.58, 15.678], [4.731, 5.061, 20.069], [8.968, 6.865, 21.731], [1.153, 8.678, 18.041], [0.61, 1.868, 18.342], [1.316, 8.615, 23.742], [6.545, 3.369, 18.42], [2.466, 6.865, 23.32], [6.293, 1.36, 18.139], [6.252, 3.363, 21.922], [7.738, 5.19, 19.548], [8.318, 4.872, 16.627], [8.345, 3.178, 19.662], [1.002, 3.363, 21.922], [6.574, 5.111, 23.743], [9.011, 5.133, 14.851], [1.868, 4.249, 13.936], [4.501, 4.256, 13.407], [2.468, 3.363, 23.317], [4.782, 1.841, 19.912], [2.414, 8.825, 19.691], [0.995, 6.865, 21.929], [5.014, 8.471, 20.028], [0.993, 10.366, 21.929], [8.92, 6.898, 19.583], [2.464, 10.366, 23.319], [9.009, 8.615, 23.686], [10.194, 5.066, 20.073], [5.959, 5.851, 13.796], [3.759, 1.615, 23.692], [3.724, 3.361, 21.734], [6.714, 5.252, 17.676], [6.244, 6.866, 21.932], [1.322, 5.112, 23.743], [10.38, 8.616, 22.215], [5.135, 5.112, 22.219], [7.385, 4.284, 13.757], [2.861, 7.518, 17.644], [10.179, 8.592, 20.022], [8.965, 10.366, 21.729], [4.941, 10.324, 18.317], [2.316, 5.308, 19.499], [6.569, 8.614, 23.746], [1.203, 9.066, 15.958], [3.836, 3.6, 17.689], [1.316, 1.618, 23.744], [7.428, 1.405, 19.933], [3.646, 6.98, 19.497], [7.705, 7.17, 17.944], [3.762, 5.114, 23.688], [9.009, 1.61, 23.688], [5.23, 6.771, 18.157], [8.818, 0.719, 16.54], [6.309, 8.564, 18.465], [7.131, 8.627, 14.833], [0.794, 0.364, 13.97], [9.89, 3.517, 14.234], [0.713, 2.713, 13.163], [0.246, 6.683, 18.29], [3.099, 2.054, 15.295], [2.313, 2.028, 19.599], [0.789, 3.883, 17.988], [3.542, 3.965, 15.298], [2.174, 0.206, 17.824], [4.358, 7.173, 16.173], [10.323, 9.1, 14.365], [6.98, 1.384, 16.315], [3.76, 3.483, 19.481], [5.96, 8.605, 16.548], [8.278, 9.736, 13.331], [0.332, 1.581, 16.323], [7.749, 6.768, 14.412], [8.911, 9.355, 15.687]]}, "structure_after_r2SCAN": {"cell_angstrom": [10.5, 10.5, 29.0], "elements": "Si O O Si Si Si Si O O Si Si O Si O O O O O O Si O O Si O O O O Si O Si O Si O O O O O O Si O O O Si O Si O Si Si O Si O Si Si O O Si O O O O O O O Si O Si O O O O O O O O O Hf Hf Hf O O O Hf O Hf O Hf O Hf Hf Hf O O O Hf O O Hf Hf O O Hf Hf O O O Hf O O Hf O O Hf O O O O O Hf Hf O O Hf O O Hf O O Hf Hf O O O O O O O O O O O Hf O O O O Sc Nb Sc O O Sc O O O O Sc O Sc Sc O Nb O O O O O", "tags": "0001100000110101011101100110010111110111010011111000110111100100101010101212122222122221221121121121212111221112112121221122122221112112112111221111111111111111111111", "positions_angstrom": [[0.76, 0.581, 5.948], [4.452, 4.374, 8.114], [8.65, 3.185, 6.837], [4.469, 3.501, 12.012], [9.871, 4.658, 10.612], [4.683, 7.5, 6.647], [5.706, 1.906, 6.04], [0.191, 9.733, 6.654], [2.17, 0.05, 5.295], [8.631, 1.666, 6.248], [6.108, 7.092, 10.583], [4.511, 7.165, 10.327], [9.533, 9.768, 7.797], [0.096, 6.69, 14.403], [4.379, 6.017, 6.034], [0.452, 3.723, 11.339], [1.183, 1.844, 6.873], [1.814, 0.37, 10.928], [8.436, 4.376, 11.351], [8.291, 0.681, 12.074], [5.341, 3.475, 5.776], [5.611, 10.01, 9.258], [7.508, 3.566, 12.404], [3.704, 10.429, 7.55], [3.813, 7.754, 8.003], [4.42, 10.272, 11.584], [10.345, 6.269, 10.77], [9.352, 4.511, 7.441], [2.787, 3.875, 6.137], [1.577, 6.154, 13.952], [4.206, 8.718, 5.657], [0.707, 5.747, 18.472], [10.356, 9.864, 9.211], [8.973, 2.817, 17.62], [7.431, 10.749, 17.69], [6.979, 0.588, 11.135], [7.197, 1.58, 5.497], [6.482, 8.544, 11.232], [3.24, 4.325, 9.203], [6.269, 6.014, 11.728], [8.646, 0.603, 7.49], [3.854, 4.151, 10.669], [1.56, 3.396, 7.084], [2.054, 3.38, 8.63], [3.221, 7.205, 9.383], [2.8, 6.469, 14.973], [0.943, 7.38, 11.226], [3.332, 0.916, 11.135], [1.979, 7.978, 10.096], [7.62, 7.162, 7.796], [9.89, 1.242, 5.254], [4.726, 0.668, 8.58], [5.864, 9.969, 10.856], [3.48, 2.164, 12.182], [8.622, 8.436, 7.793], [0.326, 10.209, 10.719], [7.054, 6.838, 9.287], [3.897, 1.464, 9.707], [6.037, 3.149, 11.81], [9.582, 4.357, 9.037], [0.354, 4.46, 6.805], [0.232, 8.831, 11.673], [4.675, 0.869, 5.32], [4.265, 4.461, 6.489], [9.705, 0.732, 11.269], [3.661, 10.243, 5.925], [2.533, 5.771, 9.174], [8.454, 5.859, 7.212], [1.814, 6.844, 12.481], [5.608, 1.663, 7.657], [8.2, 2.13, 12.8], [6.298, 7.531, 6.909], [5.203, 7.933, 14.033], [6.467, 2.189, 23.352], [10.078, 10.866, 17.765], [5.029, 2.188, 21.826], [8.745, 10.888, 19.281], [10.285, 5.684, 21.822], [6.141, 10.937, 21.539], [8.912, 5.682, 23.29], [3.616, 7.444, 21.347], [10.279, 2.188, 21.823], [5.304, 5.745, 15.708], [5.027, 9.19, 21.832], [3.614, 10.941, 21.344], [7.614, 10.937, 22.924], [8.874, 3.928, 21.339], [3.298, 0.652, 19.181], [7.617, 7.436, 22.924], [7.618, 3.933, 22.922], [10.005, 2.182, 19.75], [7.525, 9.143, 19.57], [3.656, 9.193, 23.304], [1.802, 0.93, 15.4], [4.621, 5.602, 19.678], [8.867, 7.438, 21.339], [1.009, 9.209, 17.779], [0.523, 2.405, 17.947], [1.215, 9.188, 23.351], [6.459, 3.925, 18.117], [2.364, 7.438, 22.928], [6.189, 1.938, 17.747], [6.15, 3.936, 21.531], [7.604, 5.784, 19.284], [8.28, 5.366, 16.522], [8.269, 3.755, 19.266], [0.901, 3.936, 21.531], [6.473, 5.684, 23.352], [8.938, 5.479, 14.721], [1.763, 4.528, 13.917], [4.44, 4.48, 13.32], [2.366, 3.936, 22.925], [4.682, 2.376, 19.57], [2.293, 9.355, 19.397], [0.894, 7.438, 21.538], [4.878, 9.104, 19.645], [0.892, 10.939, 21.538], [8.801, 7.452, 19.193], [2.362, 10.939, 22.928], [8.908, 9.188, 23.294], [10.083, 5.58, 19.668], [5.885, 6.104, 13.667], [3.657, 2.188, 23.3], [3.623, 3.934, 21.343], [6.594, 5.812, 17.417], [6.142, 7.439, 21.54], [1.221, 5.685, 23.351], [10.278, 9.189, 21.824], [5.034, 5.685, 21.827], [7.301, 4.517, 13.722], [2.756, 8.074, 17.334], [10.078, 9.147, 19.619], [8.864, 10.939, 21.337], [4.838, 10.898, 17.911], [2.203, 5.85, 19.12], [6.468, 9.187, 23.354], [1.09, 9.467, 15.683], [3.73, 4.055, 17.347], [1.215, 2.191, 23.353], [7.344, 1.982, 19.549], [3.529, 7.533, 19.147], [7.592, 7.745, 17.572], [3.661, 5.687, 23.296], [8.908, 2.183, 23.297], [5.127, 7.351, 17.849], [8.716, 1.269, 16.134], [6.188, 9.16, 18.093], [7.078, 8.942, 14.551], [0.714, 0.736, 13.702], [9.754, 3.838, 14.123], [0.618, 2.976, 13.156], [0.136, 7.213, 17.919], [3.098, 2.357, 15.075], [2.217, 2.557, 19.237], [0.708, 4.423, 17.576], [3.451, 4.29, 15.164], [2.062, 0.688, 17.519], [4.247, 7.63, 15.876], [10.234, 9.457, 14.129], [6.888, 1.991, 15.942], [3.642, 4.002, 19.148], [5.829, 9.142, 16.185], [8.301, 9.906, 13.044], [0.318, 2.048, 15.942], [7.675, 7.068, 14.218], [8.796, 9.837, 15.418]]}, "run_times": ["melt and quench of 2 cells with the learned potential PET-MAD, 64 runs (166 atoms): 2,977 to 4,756 s each on 4 vCPUs (AMD EPYC, Intel Xeon).", "r²SCAN relaxation, 128 runs (166 atoms): 106 to 1,069 s each on 16 vCPUs (AMD EPYC, Intel Xeon).", "HSE06 single point, 4 runs (166 atoms): 467 to 502 s each on 16 vCPUs (AMD EPYC)."]}